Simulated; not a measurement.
{"formula": "Mg3NiAu4", "space_group": "P4/mmm", "property": "orbital make-up of the electronic states", "method": {"name": "r²SCAN, with Löwdin's projections of the states", "program": "our DFT code", "known_error": "In our tests on 61 crystals, our DFT code and VASP agreed within 0.05 eV on a centre and 1 point on a share nine times in ten, but another choice of orbitals often changes a share by 10 to 60% of itself, and typically moves a centre by 0.1 eV, or by 0.3 for an early metal's d and 0.7 for a metal's p."}, "notes": ["Our DFT code projects the states on free atoms' orbitals, made orthogonal by Löwdin's method, and our own script averages over energy, so counts and shares are approximate.", "A shell's centre is the mean energy of the middle 80% of its filled states, over all its element's atoms, and its marks are the means around their 10% and 90% points. Its count includes its share of the bonds, so a formally empty shell has one too.", "Energies are from the Fermi level, and states are counted down to −12 eV. A shell may have gaps between its marks, so its centre is a mean and needn't be a level. Weight in a distant band can pull a mark far out, and the centre too.", "Densities of states are of both spins, and are converged to about 5%, except beside narrow peaks and in dips. Those at the Fermi level are averaged over about 0.1 eV, so beside a steep edge they take in its tail.", "These states are calculated without spin–orbit coupling, which would split Au 5d."], "caution": "Some of these results are doubtful; see the notes after them.", "values": {"filled_shells": {"Ni 3d": {"electrons_per_atom": 9.0, "centre_eV": -0.96, "lower_mark_eV": -2.9, "upper_mark_eV": -0.4}, "Au 5d": {"electrons_per_atom": 9.8, "centre_eV": -5.0, "lower_mark_eV": -6.2, "upper_mark_eV": -3.5}}, "states_at_the_fermi_level_per_eV_per_atom": 0.4, "mean_states_per_eV_per_atom_in_ranges_from_the_fermi_level": {"−1.5 to 0 eV": 0.9, "−0.3 to 0 eV": 0.49, "0 to 0.3 eV": 0.36, "0 to 1.5 eV": 0.29}, "shares_at_the_fermi_level_percent": {"Ni 3d": 38, "Au 5d": 8, "the rest": 54}, "states_at_the_fermi_level_per_eV_per_atom_of_its_element": {"Ni 3d": 1.22, "Au 5d": 0.06}}, "structure": {"cell": {"a": 3.215, "c": 12.768}, "sites": [["Mg", "1a", 0, 0, 0], ["Mg", "2g", 0, 0, 0.2647], ["Ni", "1b", 0, 0, 0.5], ["Au", "2h", 0.5, 0.5, 0.1314], ["Au", "2h", 0.5, 0.5, 0.3887]], "relaxed_in": "r²SCAN", "starting_structure": "a calculated one from the Alexandria database"}, "ground_state": {"method": "r²SCAN", "program": "our DFT code", "energy_above_hull_meV_per_atom": 65, "magnetic_order": "none"}, "notes_on_the_results": {"notes": ["Within 1.5 eV of the Fermi level the density of states, per eV and atom and averaged over about 0.1 eV, is highest (1.67) at −0.90 eV. It stays above half of that from −1.13 to −0.43 eV. Within 1.5 eV of the Fermi level it is lowest (0.26) at +1.05 eV.", "The rest of the states lies in shells that aren't named, such as most elements' outer s, or in no orbital, as between the atoms. At the Fermi level it is so large that the named shells are a poor description. Most metals' empty p shells aren't projected on, so their neighbours' counts and shares take in part of that weight."]}, "run_times": {"this_property": ["Our DFT code, r²SCAN single point with density of states (8 atoms, 363 k-points, 2,400-point k-mesh for the density of states): 14 s on 16 vCPUs (AMD EPYC)."]}}